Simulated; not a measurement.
{"formula": "ZnGaAlSe4", "space_group": "I-4", "property": "lattice thermal conductivity", "of": {"temperature_K": 300}, "method": {"name": "the phonons' Boltzmann equation with three-phonon, four-phonon and isotope scattering, and wave-like tunnelling between branches, on forces from r²SCAN", "program": "The DFT code, phono3py 4.13 and FourPhonon 1.3, with our own scripts for the force constants", "known_error": "In our test of r²SCAN near 300 K on 44 crystals that are bonded in three dimensions, it lay typically 13% above single crystals' measured values and 50% above polycrystals', and one in ten was off by a factor of 2."}, "notes": ["Ga and Al are ordered here on sites with like surroundings, over which a real sample may mix them at random. The conductivity is the ordered model's. Scattering by disorder is left out, so the disordered alloy's may be several times lower, above all where it mixes unlike masses.", "The conductivity is a mean over directions, for the perfect lattice as it is at 0 K, whether or not that survives to this temperature.", "The force constants were fitted to the forces in 206 randomly displaced supercells, with Born charges found by perturbation theory with r²SCAN.", "The strongest bonds set the cubic forces' share, which says little of a loosely held atom.", "The carriers' medians are weighted by the heat that each mode carries, and that of the free path needn't be the product of the other two. These medians follow whichever modes still carry the heat, so more scattering can raise them.", "Branches are counted from the lowest at each wavevector.", "The phonons' mesh has 1,690 wavevectors, and a listed mode's share of the heat is that of all its equivalent wavevectors together. The modes nearest Γ also stand for the longer waves that the mesh misses, so their shares, and those of the lowest frequencies, depend on the mesh.", "Tunnelling between branches is in the conductivity, and is left out of the shares of the heat and of the medians.", "The grains' walls are taken to scatter every phonon. The values by axis within one grain include tunnelling.", "Wavevectors q are in the reciprocal axes of the conventional cell.", "The remaining notes are on the crystal's structure and ground state.", "The gap in r²SCAN is typically 20 to 30% too narrow, by our tests."], "caution": "The crystal's structure or ground state is in some doubt; see the notes after the results.", "values": {"conductivity_W_per_m_K": 9.2, "conductivity_by_axis_W_per_m_K": {"a": 9.6, "b": 9.6, "c": 8.4}, "isotopically_pure_conductivity_W_per_m_K": 9.5, "conductivity_in_100_nm_grains_W_per_m_K": 4.5, "conductivity_by_axis_within_one_100_nm_grain_W_per_m_K": {"a": 5.0, "b": 5.0, "c": 3.7}, "frequency_below_which_heat_is_carried_in_100_nm_grains_cm-1": {"50%": 54, "90%": 103}, "percent_of_heat_by_the_lowest_three_branches_in_100_nm_grains": 74, "lattice_thermal_diffusivity_mm2_per_s": 5.8, "isochoric_heat_capacity_MJ_per_m3_K": 1.6, "heat_carriers": {"median_free_path_nm": 110, "median_speed_km_per_s": 2.2, "median_lifetime_ps": 47, "percent_of_heat_capacity_that_carries_half_the_heat": 1.3}, "frequency_below_which_heat_is_carried_cm-1": {"50%": 44, "90%": 85}, "percent_of_heat_by_frequency_cm-1": {"0 to 20": 14, "20 to 40": 31, "40 to 60": 32, "60 to 80": 11, "80 to 100": 6, "100 to 120": 2, "over 120": 4}, "percent_of_heat_by_branch": {"1": 34, "2": 27, "3": 25, "4": 3, "5": 2, "6": 3, "7 to 21": 6}, "modes_that_carry_the_most_heat": [{"branch": 3, "at": "q = (1/13, 0, 0)", "equivalent_wavevectors": 4, "frequency_cm-1": 18, "speed_km_per_s": 3.8, "lifetime_ps": 240, "percent_of_heat": 3.7}, {"branch": 3, "at": "q = (1/13, 0, 1/5)", "equivalent_wavevectors": 8, "frequency_cm-1": 31, "speed_km_per_s": 3.9, "lifetime_ps": 64, "percent_of_heat": 2.1}, {"branch": 1, "at": "q = (1/13, 0, 1/5)", "equivalent_wavevectors": 8, "frequency_cm-1": 15, "speed_km_per_s": 2.1, "lifetime_ps": 210, "percent_of_heat": 2.0}, {"branch": 2, "at": "q = (1/13, 0, 0)", "equivalent_wavevectors": 4, "frequency_cm-1": 14, "speed_km_per_s": 3.0, "lifetime_ps": 220, "percent_of_heat": 2.0}, {"branch": 3, "at": "q = (0, 0, 1/5)", "equivalent_wavevectors": 2, "frequency_cm-1": 22, "speed_km_per_s": 3.7, "lifetime_ps": 200, "percent_of_heat": 2.0}, {"branch": 1, "at": "q = (1/13, 0, 0)", "equivalent_wavevectors": 4, "frequency_cm-1": 12, "speed_km_per_s": 2.6, "lifetime_ps": 260, "percent_of_heat": 1.9}, {"branch": 3, "at": "q = (1/13, 1/13, 1/5)", "equivalent_wavevectors": 8, "frequency_cm-1": 40, "speed_km_per_s": 4.2, "lifetime_ps": 49, "percent_of_heat": 1.6}, {"branch": 2, "at": "q = (1/13, 0, 1/5)", "equivalent_wavevectors": 8, "frequency_cm-1": 23, "speed_km_per_s": 2.9, "lifetime_ps": 86, "percent_of_heat": 1.6}], "heat_capacity_weighted_anharmonic_linewidth_percent_of_frequency": 0.73, "cubic_forces_at_classical_thermal_displacements_percent_of_harmonic": 18, "four_phonon_percent_of_heat_carrying_phonons_scattering": 8, "tunnelling_percent_of_conductivity": 1}, "structure": {"cell": {"a": 5.456, "c": 11.304}, "sites": [["Zn", "2a", 0, 0, 0], ["Ga", "2c", 0, 0.5, 0.25], ["Al", "2d", 0, 0.5, 0.75], ["Se", "8g", 0.2343, 0.2373, 0.6211]], "relaxed_in": "r²SCAN", "starting_structure": "a calculated one from the Alexandria database"}, "ground_state": {"method": "r²SCAN", "program": "dft", "energy_above_hull_meV_per_atom": 10, "magnetic_order": "none"}, "notes_on_the_results": {"notes": ["The conductivity would be 9% higher without four-phonon scattering, and 1% lower in the relaxation-time approximation.", "Our own correction for the longest sound waves, which phono3py's mesh samples poorly, gives 10% of the conductivity.", "By the fitted force constants, the lowest optical mode at Γ is 86 cm⁻¹, moving the atoms mostly perpendicular to c, with 56% of its kinetic energy on Se, 22% on Zn and 19% on Ga; and the lowest mode of the waves that double the cell, at q = (1/2, 1/2, 0), is 52 cm⁻¹, with 56% of its kinetic energy on Se, 29% on Zn and 12% on Ga. A mode can be low because its atoms are heavy, so these shares needn't show which atom is held most loosely.", "A separate calculation of its harmonic spectrum, by frozen waves, found no imaginary mode at its own wavevectors.", "The remaining notes are on the crystal's structure and ground state.", "Another structure of this formula, one from OQMD in space group I-4 too but with its atoms arranged differently, lies 9 meV per atom below the crystal."]}, "run_times": {"this_property": ["Drawing of randomly displaced supercells: 1 s on 4 vCPUs (Intel Xeon).", "r²SCAN single point, 42 runs: from 7 s (35 atoms, 12 k-points) to 34 s (28 atoms, 18 k-points) on 16 vCPUs, summing to 10 min.", "r²SCAN single point, 168 runs: from 13 s (35 atoms, 6 k-points) to 86 s (35 atoms, 9 k-points) on 4 vCPUs, summing to 1.9 h.", "r²SCAN DFPT permittivity and Born charges with their ground state (7 atoms, 5×5×5 k-mesh, further k-points of its own for the field's response): 19 s on 16 vCPUs (AMD EPYC).", "phono3py and FourPhonon, phonon Boltzmann transport with three-phonon scattering and randomly sampled four-phonon processes, after a fit of force constants to given forces (7 atoms, 1,690 three-phonon q-points): 5.3 min on 16 vCPUs (AMD EPYC).", "Together these used 12 vCPU-hours."]}}